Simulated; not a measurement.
{"formula": "W2MoSe6", "space_group": "P-6m2", "property": "point defect", "of": {"defect": "Nb on Mo's site"}, "method": {"name": "r²SCAN+rVV10 supercell at one k-point, searched from several starting structures in PBEsol, corrected for its size, and set against HSE06's band edges", "program": "VASP 6.6.1, with our DFT code for the band edges and the permittivity, and pydefect 0.10.1 for the correction", "known_error": "Twenty-four acceptors' levels were 0.26 eV from measured ones on average, and mostly too deep; formation energies were 0.5 eV off for Schottky and Frenkel pairs, nearly all in halides, and a like calculation of neutral oxygen vacancies was 0.8 eV off."}, "notes": ["Charges from +1 to −1 were calculated, in a supercell of 81 atoms whose images lie 9.9 Å apart. There, at one mean-value k-point, away from Γ, VASP relaxed nine defect structures with PBEsol, and then, with r²SCAN+rVV10, the best at each charge that the defect held. A relaxation stops, often at its first step in the second functional, once it is predicted to gain under 4 meV more in the first or 8 meV in the second, and that gain is counted. One that runs out of steps may have up to 50 meV left. The size correction (after Kumagai and Oba) uses a static permittivity of 5.6 to 14.7 by axis.", "Where Nb has a partly filled d or f shell, its levels are less sure, since r²SCAN misplaces such a shell.", "Each charge's spin was chosen at a k-point that splits degenerate levels, and in PBEsol unless another came close there, so a higher one may be the true one. Only the nearest neighbours are listed, so longer bonds may be left out.", "The remaining notes are on the crystal's structure and ground state.", "The gap in r²SCAN+rVV10 is typically 20 to 30% too narrow, by our tests."], "structure": {"cell": {"a": 3.301, "c": 20.302}, "sites": [["W", "2g", 0, 0, 0.3232], ["Mo", "1c", "1/3", "2/3", 0], ["Se", "2g", 0, 0, 0.0817], ["Se", "2h", "1/3", "2/3", 0.2412], ["Se", "2h", "1/3", "2/3", 0.4052]], "relaxed_in": "r²SCAN+rVV10", "starting_structure": "a calculated one from the Alexandria database"}, "values": {"host_band_gap_eV": 1.53, "stable_charges": [0, -1], "transition_levels": [{"charges": "0/-1", "above_valence_band_eV": 0.11, "below_conduction_band_eV": 1.42, "kind": "shallow acceptor"}], "formation_energy_with_fermi_level_at_valence_band_top_eV": {"0": 0.35, "-1": 0.46}, "formation_energy_with_fermi_level_in_mid_gap_eV": -0.31, "growth_for_these_energies": {"favours_the_defect": "most", "chemical_potentials_from_elements_at_0_K_eV": {"Nb": -2.67, "Mo": -1.91}, "in_equilibrium_with": ["the phases into which the crystal would decompose, in its place", "solid WMoSe₄ from the Materials Project", "solid NbSe₂ from the Materials Project", "solid WSe₂ from the Materials Project"]}}, "ground_state": {"method": "r²SCAN+rVV10", "program": "our DFT code", "energy_above_hull_meV_per_atom": 11, "magnetic_order": "none"}, "notes_on_the_results": {"notes": ["Aligned by the mean electrostatic potential, HSE06's valence-band top lies 0.20 eV below r²SCAN+rVV10's, and its conduction-band bottom 0.21 eV above r²SCAN+rVV10's, whose gap is 1.13 eV with the supercell's settings. These values leave out spin–orbit coupling, which narrows the ground state's gap by 0.08 eV. Unless it is said below, a deep level stays put while those edges move, so its depth changes by that edge's shift.", "The level (0/−1) is shallow: no deeper state of its hole was found by a search that began in PBEsol, and a hydrogen-like model with a calculated band mass of 0.94 free-electron masses binds it by roughly 0.11 eV.", "At a charge of −1, it has 6 Se at 2.57 Å, where Mo had 6 Se at 2.53 Å.", "These energies put the crystal 9 meV per atom above its competing phases of other formulas, which is within the functional's error, so it is taken as level with them, which narrows the chemical potentials' range or fixes them.", "With the Fermi level less than 1.07 eV below the conduction-band bottom its energy is below zero, so it would form until it had pushed the Fermi level back.", "The remaining notes are on the crystal's structure and ground state.", "The crystal lies 11 meV per atom above another structure of this formula, one from our own calculations in space group Cmcm."]}, "run_times": {"this_property": ["Our DFT code, r²SCAN single point, 2 runs (9 atoms): 13 s (98 k-points) and 17 s (242 k-points) on 4 vCPUs (AMD EPYC).", "Our DFT code, r²SCAN single point with band energies, 2 runs (9 atoms, 98 k-points): 18 s (bands at 23 k-points) and 23 s (bands at 47 k-points) on 4 vCPUs (AMD EPYC).", "Our DFT code, HSE06 single point with band energies (9 atoms, 128 k-points, bands at 3 k-points): 95 s on 16 vCPUs (Intel Xeon).", "Our DFT code, r²SCAN single point with band energies (9 atoms, 162 k-points, bands at 4 k-points): 18 s on 4 vCPUs (Intel Xeon).", "Our DFT code, r²SCAN DFPT Γ-point phonons, permittivity and Born charges with their ground state (9 atoms, 200 k-points, further k-points of its own for the field's response): 99 s on 16 vCPUs (Intel Xeon).", "pydefect, finite-size charge corrections, 8 runs: 2 to 3 s each on 4 vCPUs (Intel Xeon), summing to 18 s.", "Its runs, timed or not, include those on the perfect crystal, and any on an element, but not those behind its hull of competing phases."]}}